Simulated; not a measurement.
{"formula": "Cr3Ni2Rh6", "space_group": "P-1", "property": "altermagnetism and spin splitting", "method": {"name": "r²SCAN", "program": "dft", "known_error": "Its classing of a given order agreed with a second analysis for all 137 antiferromagnets in our tests, so it is as sure as the calculated order and structure."}, "notes": ["The remaining notes are on the crystal's structure and ground state.", "r²SCAN puts the magnetic metals Cr, Fe and Co too low in energy beside many of their compounds, so one that has been made can seem unstable, most of all where that element is among its competing phases.", "r²SCAN can give a metal moments that are too large, or that the real one lacks, and can choose the wrong order."], "values": {"is_altermagnet": false, "largest_spin_moment_within_a_sphere_μB": 2.78}, "structure": {"cell": {"a": 4.567, "b": 5.918, "c": 5.941, "alpha": 107.96, "beta": 104.74, "gamma": 97.83}, "sites": [["Cr", "1a", 0, 0, 0], ["Cr", "2i", 0.3661, 0.2669, 0.4614], ["Ni", "2i", 0.4543, 0.086, 0.8208], ["Rh", "2i", 0.0979, 0.8213, 0.366], ["Rh", "2i", 0.1893, 0.6426, 0.7297], ["Rh", "2i", 0.2723, 0.4529, 0.0879]], "relaxed_in": "r²SCAN", "starting_structure": "a calculated one from the Alexandria database"}, "ground_state": {"method": "r²SCAN", "program": "dft", "energy_above_hull_meV_per_atom": 72, "magnetic_order": "antiferromagnetic"}, "notes_on_the_results": {"notes": ["In the calculated order, spins are opposed in all of the Cr1–Cr2 pairs at 2.66 Å and in all of the Cr2–Cr2 pairs at 2.71 Å. An element's sites are numbered as they come in the structure. The real crystal's pattern can be another.", "It isn't an altermagnet, since a translation takes one spin's atoms to the other's, which makes the two spins' bands the same at every k-point. None of the orders that were searched is one."]}}